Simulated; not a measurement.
{"formula": "NbCrP", "space_group": "Pnma", "property": "orbital make-up of the electronic states", "method": {"name": "r²SCAN, with Löwdin's projections of the states", "program": "our DFT code", "known_error": "In our tests on 61 crystals, our DFT code and VASP agreed within 0.05 eV on a centre and 1 point on a share nine times in ten, but another choice of orbitals often changes a share by 10 to 60% of itself, and typically moves a centre by 0.1 eV, or by 0.3 for an early metal's d and 0.7 for a metal's p."}, "notes": ["Our DFT code projects the states on free atoms' orbitals, made orthogonal by Löwdin's method, and our own script averages over energy, so counts and shares are approximate.", "A shell's centre is the mean energy of the middle 80% of its filled states, over all its element's atoms, and its marks are the means around their 10% and 90% points. Its count includes its share of the bonds, so a formally empty shell has one too.", "Energies are from the Fermi level, and states are counted down to −17 eV. A shell may have gaps between its marks, so its centre is a mean and needn't be a level. Weight in a distant band can pull a mark far out, and the centre too.", "Densities of states are of both spins, and are converged to about 5%, except beside narrow peaks and in dips. Those at the Fermi level are averaged over about 0.1 eV, so beside a steep edge they take in its tail.", "The rest of the states lies in shells that aren't named, such as most elements' outer s, or in no orbital, as between the atoms. Most metals' empty p shells aren't projected on, so their neighbours' counts and shares take in part of that weight.", "The remaining notes are on the crystal's structure and ground state.", "r²SCAN can give a metal moments that are too large, or that the real one lacks, and can choose the wrong order."], "values": {"filled_shells": {"Nb 4d": {"electrons_per_atom": 4.4, "centre_eV": -3.0, "lower_mark_eV": -7.3, "upper_mark_eV": -0.7}, "Cr 3d": {"electrons_per_atom": 5.3, "centre_eV": -2.11, "lower_mark_eV": -5.5, "upper_mark_eV": -0.5}, "P 3p": {"electrons_per_atom": 3.6, "centre_eV": -5.22, "lower_mark_eV": -6.8, "upper_mark_eV": -3.1}}, "states_at_the_fermi_level_per_eV_per_atom": 0.36, "mean_states_per_eV_per_atom_in_ranges_from_the_fermi_level": {"−1.5 to 0 eV": 0.78, "−0.3 to 0 eV": 0.49, "0 to 0.3 eV": 0.37, "0 to 1.5 eV": 0.67}, "shares_at_the_fermi_level_percent": {"Cr 3d": 53, "Nb 4d": 37, "P 3p": 4, "the rest": 6}, "states_at_the_fermi_level_per_eV_per_atom_of_its_element": {"Nb 4d": 0.4, "Cr 3d": 0.57, "P 3p": 0.044}}, "structure": {"cell": {"a": 6.272, "b": 3.529, "c": 7.395}, "sites": [["Nb", "4c", 0.0303, 0.25, 0.1733], ["Cr", "4c", 0.1429, 0.25, 0.5619], ["P", "4c", 0.2692, 0.25, 0.8703]], "relaxed_in": "r²SCAN", "starting_structure": "a calculated one from the Materials Project"}, "ground_state": {"method": "r²SCAN", "program": "our DFT code", "energy_above_hull_meV_per_atom": 0, "magnetic_order": "ferromagnetic"}, "notes_on_the_results": {"notes": ["Within 1.5 eV of the Fermi level the density of states, per eV and atom and averaged over about 0.1 eV, is highest (1.29) at −0.95 eV. It stays above half of that from −1.18 to −0.28 eV. Within 1.5 eV of the Fermi level it is lowest (0.36) at +0.05 eV."]}, "run_times": {"this_property": ["Our DFT code, r²SCAN single point with density of states (12 atoms, 300 k-points, 1,881-point k-mesh for the density of states, spin-polarised): 36 s on 16 vCPUs (AMD EPYC)."]}}